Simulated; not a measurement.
{"formula": "BiC3N3H6S6", "space_group": "P-1", "property": "relaxed structure and formation energy", "method": {"name": "r²SCAN+rVV10", "program": "our DFT code", "known_error": "On molecular and organic crystals with hydrogen in our tests, none with a Hubbard U, it put 14 formation energies 0.1 eV per atom below their measured enthalpies, and made volumes 5% too small, on average. Its competing phases and elements may have used any of our builds. Put on one zero, their energies agreed within 0.13 meV per atom in nine of ten, but about one magnetic run in fifty ended in another state."}, "notes": ["The values with spin–orbit coupling rest on a further run, with no atom moved. All the others leave it out. In our tests on six compounds, our DFT code and VASP differed by 0.01 eV per atom on average in the coupling's effect on the formation energy.", "The hull is built from a list of measured and predicted phases of these elements, in the same method. Most of those were relaxed by a learned potential and then loosely by DFT, which in a few left the potential's cell as it was.", "Without spin–orbit coupling, which lowers free atoms of Tl, Pb, Bi and Po, the cohesive energy is too high.", "The formation energy leaves out zero-point energy, which matters with so much hydrogen, and in our tests those of compounds rich in N–H bonds lay 0.06 to 0.19 eV per atom below their measured enthalpies.", "The cohesive energy is relative to free atoms, and not to free molecules.", "A label such as C1 counts that element's sites, in the structure's order.", "Our list of phases has no other structure of this formula, so none was compared.", "Without spin–orbit coupling, the gap in r²SCAN+rVV10 of a compound of Pb, Bi or Po can be far wider than the real one, as it is in PbTe and Bi₂Te₃.", "With spin–orbit coupling a gap in r²SCAN+rVV10 is usually too narrow, so it needn't be nearer the real one than the gap without."], "structure": {"cell": {"a": 5.82, "b": 8.232, "c": 12.393, "alpha": 104.29, "beta": 94.86, "gamma": 90.05}, "sites": [["Bi", "2i", 0.0383, 0.1429, 0.189], ["C", "2i", 0.1282, 0.472, 0.3842], ["C", "2i", 0.1495, 0.3289, 0.992], ["C", "2i", 0.357, 0.0821, 0.7384], ["N", "2i", 0.1794, 0.6272, 0.4434], ["N", "2i", 0.2003, 0.3902, 0.9081], ["N", "2i", 0.5146, 0.1874, 0.7202], ["H", "2i", 0.0654, 0.7204, 0.443], ["H", "2i", 0.0933, 0.3729, 0.8373], ["H", "2i", 0.3161, 0.6473, 0.5024], ["H", "2i", 0.3421, 0.4657, 0.9143], ["H", "2i", 0.3418, 0.7817, 0.2261], ["H", "2i", 0.478, 0.2549, 0.6632], ["S", "2i", 0.1002, 0.0481, 0.6574], ["S", "2i", 0.1031, 0.7895, 0.0238], ["S", "2i", 0.1298, 0.5648, 0.699], ["S", "2i", 0.3099, 0.3121, 0.3907], ["S", "2i", 0.3251, 0.3714, 0.113], ["S", "2i", 0.4185, 0.9805, 0.8423]], "relaxed_in": "r²SCAN+rVV10", "before_relaxation": {"source": "a calculated one from the Materials Project", "space_group": "P-1", "cell": {"a": 6.237, "b": 8.524, "c": 12.934, "alpha": 102.92, "beta": 95.21, "gamma": 94.2}, "sites": [["Bi", "2i", 0.0392, 0.1419, 0.1875], ["C", "2i", 0.1394, 0.4623, 0.3766], ["C", "2i", 0.1515, 0.3226, 0.9957], ["C", "2i", 0.337, 0.0812, 0.7376], ["N", "2i", 0.1832, 0.6129, 0.4375], ["N", "2i", 0.1977, 0.3872, 0.9147], ["N", "2i", 0.4928, 0.1843, 0.7178], ["H", "2i", 0.0762, 0.6974, 0.4352], ["H", "2i", 0.0929, 0.3688, 0.8471], ["H", "2i", 0.3101, 0.6373, 0.4962], ["H", "2i", 0.3359, 0.4619, 0.9195], ["H", "2i", 0.363, 0.7921, 0.2356], ["H", "2i", 0.4618, 0.2512, 0.6633], ["S", "2i", 0.088, 0.0546, 0.6651], ["S", "2i", 0.0906, 0.798, 0.0179], ["S", "2i", 0.0996, 0.5806, 0.7081], ["S", "2i", 0.3115, 0.3183, 0.3823], ["S", "2i", 0.3257, 0.3623, 0.1098], ["S", "2i", 0.3973, 0.9782, 0.8348]]}}, "values": {"formation_energy_eV_per_atom": -0.152, "energy_above_hull_meV_per_atom": 88, "cohesive_energy_eV_per_atom": 3.97, "band_gap_eV": 2.71, "gap_is_direct": false, "least_direct_gap_eV": 2.73, "density_g_per_cm3": 2.81, "volume_Å3_per_atom": 15.08, "magnetic_order": "none", "formation_energy_with_spin_orbit_eV_per_atom": -0.134, "band_gap_with_spin_orbit_eV": 2.19, "least_direct_gap_with_spin_orbit_eV": 2.27, "dimensions_of_bonding": 0, "is_polar": false, "nearest_neighbours_Å": {"N–H": 1.01, "C–N": 1.32, "C–S": 1.7, "Bi–S": 2.69}, "neighbours": {"Bi": "8 S at 2.69 to 3.35 Å", "C1, C2 and C3": "1 N at 1.32 to 1.33 Å and 2 S at 1.70 to 1.73 Å", "N1, N2 and N3": "2 H at 1.01 to 1.02 Å (117 to 119° apart) and 1 C at 1.32 to 1.33 Å", "H1 and H2": "1 N at 1.01 to 1.02 Å, facing 1 S at 2.62 to 2.66 Å (N–H···S 121 to 147°)", "H3 and H4": "1 N at 1.02 Å, facing 1 S at 2.43 to 2.45 Å (N–H···S 168°)", "H5": "1 N at 1.01 Å, facing 1 S at 2.78 Å (N–H···S 149°)", "H6": "1 N at 1.01 Å, facing 1 N at 2.78 Å (N–H···N 122°, beyond van der Waals contact)", "S1, S3, S4 and S5": "1 C at 1.70 to 1.73 Å and 1 Bi at 2.69 to 2.91 Å (C–S–Bi 83 to 89°)", "S2": "1 C at 1.73 Å and 2 Bi at 2.88 and 3.16 Å", "S6": "1 C at 1.71 Å and 2 Bi at 2.81 and 3.35 Å"}, "shortest_distances_of_other_pairs_Å": {"Bi–C": 3.16}, "lowest_mixture_of_other_formulas": [{"formula": "(NH4)2S5", "space_group": "P2_1/c", "share_of_atoms": 0.592, "formation_energy_eV_per_atom": -0.3, "structure_is_from": "the Materials Project"}, {"formula": "C", "share_of_atoms": 0.158}, {"formula": "Bi2S3", "space_group": "Pnma", "share_of_atoms": 0.132, "formation_energy_eV_per_atom": -0.454, "structure_is_from": "the Materials Project"}, {"formula": "N2", "space_group": "P4_2/mnm", "share_of_atoms": 0.079, "formation_energy_eV_per_atom": -0.047, "structure_is_from": "the Materials Project"}, {"formula": "S", "share_of_atoms": 0.04}], "energy_above_that_mixture_meV_per_atom": 88}, "notes_on_the_results": {"notes": ["DFT reaches this structure both by itself and after a learned potential has taken the relaxation's first steps. No distortion of lower symmetry was looked for, except any that an order of spins or orbitals brings, so the crystal may be unstable against one.", "Through its 8 S, Bi shares edges with 1 Bi and 3 C, and corners with 2 Bi and 2 C. Through its 1 N and 2 S, C1 shares an edge with 1 Bi. Through their 1 N and 2 S, C2 and C3 each share an edge with 1 Bi, and a corner with 1 Bi.", "The strongest bonds, judged by their lengths, form separate BiC₃N₃H₆S₆ groups, and the shortest contact between those is H–S at 2.43 Å. Between atoms other than H it is C–N at 3.06 Å.", "The formation energy is relative to rhombohedral Bi, graphite, N₂ molecules, H₂ molecules and orthorhombic S₈.", "The relaxed crystal is itself among the listed phases, one from the Materials Project, and the Materials Project or the COD lists a sample in its space group.", "No moments survive from a start with parallel spins.", "The band gap is indirect, from the zone-boundary point k = (0.5, −0.5, 0) to a point near k = (0.5, 0.33, −0.2). At their nearest, the two edges' k-points lie 0.19 Å⁻¹ apart. The least direct gap lies at a point near k = (0.49, −0.44, 0.19). Here k is in the reciprocal axes of the conventional cell."]}, "run_times": {"relaxation_and_ground_state": ["The learned potential PET-MAD, first guess at the structure, which DFT may not use (38 atoms): 25 s on 4 vCPUs (AMD EPYC).", "Our DFT code, r²SCAN+rVV10 single point, 3 runs (38 atoms): from 5 s (12 k-points) to 21 s (24 k-points, spin-polarised) on 16 vCPUs (AMD EPYC), summing to 38 s.", "Our DFT code, r²SCAN+rVV10 relaxation, 5 runs (38 atoms): from 5 s (12 k-points, 2 steps) to 21 s (20 k-points, 13 steps) on 16 vCPUs (AMD EPYC), summing to 76 s.", "Our DFT code, r²SCAN+rVV10 single point with band energies, 3 runs (38 atoms, 20 k-points): from 13 s (bands at 37 k-points) to 14 s (bands at 30 k-points) on 16 vCPUs (AMD EPYC), summing to 41 s.", "Our DFT code, r²SCAN+rVV10+SOC single point with band energies, 2 runs (38 atoms, 12 k-points): 13 s (bands at 14 k-points) and 15 s (with a search for the band edges over many further k-points) on 16 vCPUs (AMD EPYC).", "Together these used 50 vCPU-minutes."]}}